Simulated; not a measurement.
{"formula": "BaFe4Sb2O12", "space_group": "I4/m", "property": "electronic permittivity and Born charges", "method": {"name": "HSE06 perturbation theory, with the ions held, on the structure from r²SCAN+U (U = 2.5 eV on Fe), in its magnetic order", "program": "dft", "known_error": "In our tests of HSE06 on 15 magnetic insulators, beside four in which it gave no value or didn't finish, the electronic permittivity was typically 6% from the measured one, and no crystal's mean error was much over 10%, except in two compounds of Eu, whose values were 20 and 51% too high."}, "notes": ["The indices and the reflectance, at normal incidence, hold well below the gap and above the vibrations, and the polarisability is by Clausius and Mossotti's relation. A single permittivity is a mean over directions, and the single index and the reflectance follow from the mean electronic permittivity. The principal indices are listed lowest first, and the birefringence is their spread.", "Tensors have x along a and y in the plane of a and b, and a Born tensor is that of the atom at its site's listed position, with a row for each direction of the field. An element's sites are numbered in the structure's order.", "The structure's stability wasn't tested in HSE06.", "The values leave out spin–orbit coupling.", "The remaining notes are on the crystal's structure and ground state.", "In our tests on oxides, the gap in r²SCAN with a U missed measured ones by 0.5 eV on average, and was about as often too wide as too narrow.", "r²SCAN+U can choose the wrong magnetic order, or give one to a crystal that really has none."], "values": {"electronic_permittivity": 4.32, "refractive_index": 2.08, "principal_refractive_indices": [2.038, 2.038, 2.156], "birefringence": 0.118, "reflectance_below_the_gap": 0.123, "electronic_polarisability_Å3_per_formula_unit": 29.9, "electronic_permittivity_tensor": [[4.15, 0, 0], [0, 4.15, 0], [0, 0, 4.65]], "born_charges_e": [{"site": "Ba", "mean": 2.9, "tensor": [[3.28, -0.04, 0], [0.04, 3.28, 0], [0, 0, 2.13]]}, {"site": "Fe", "mean": 3.71, "tensor": [[3.78, -0.49, 0.08], [-0.52, 3.12, -0.08], [0.09, 0, 4.24]]}, {"site": "Sb", "mean": 4.84, "tensor": [[4.2, 0.81, 0], [0.8, 4.85, 0], [0, 0, 5.49]]}, {"site": "O1", "mean": -2.24, "tensor": [[-2.01, 0.33, 0], [0.43, -2.16, 0], [0, 0, -2.54]]}, {"site": "O2", "mean": -2.34, "tensor": [[-1.16, 0.01, 0], [-0.13, -3.25, 0], [0, 0, -2.62]]}, {"site": "O3", "mean": -2.32, "tensor": [[-3.22, 0.02, 0.06], [-0.03, -1.25, 0], [-0.07, 0.02, -2.5]]}, {"site": "O4", "mean": -2.25, "tensor": [[-2.24, 0.28, -0.13], [0.36, -2.07, -0.1], [-0.12, -0.12, -2.44]]}]}, "structure": {"cell": {"a": 10.194, "c": 9.174}, "sites": [["Ba", "4e", 0, 0, 0.2219], ["Fe", "16i", 0.1482, 0.3374, 0.1657], ["Sb", "8h", 0.1684, 0.652, 0], ["O", "8h", 0.1535, 0.1965, 0], ["O", "8h", 0.1585, 0.4609, 0], ["O", "16i", 0.0427, 0.67, 0.165], ["O", "16i", 0.1523, 0.2011, 0.3371]], "relaxed_in": "r²SCAN+U (U = 2.5 eV on Fe)", "starting_structure": "a guess, made by putting other elements into another crystal's structure, and relaxing or resizing it with learned potentials"}, "ground_state": {"method": "r²SCAN+U", "program": "dft", "energy_above_hull_meV_per_atom": 11, "magnetic_order": "antiferromagnetic"}, "run_times": {"this_property": ["HSE06 single point (38 atoms, 2×2×2 k-mesh, spin-polarised): 43 s on 16 vCPUs (AMD EPYC).", "HSE06 DFPT permittivity and Born charges with their ground state (38 atoms, 2×2×2 k-mesh, further k-points of its own for the field's response, spin-polarised): 10 min on 32 vCPUs (Intel Xeon).", "Together these used 5.6 vCPU-hours."]}}